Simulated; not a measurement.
{"formula": "KHg2F7", "space_group": "Cmmm", "property": "relaxed structure and formation energy", "method": {"name": "r²SCAN", "program": "our DFT code", "known_error": "On oxides and halides in our tests, it missed measured formation enthalpies by 0.07 eV per atom and volumes by 1% on average. Its competing phases and elements may have used any of our builds. Put on one zero, their energies agreed within 0.13 meV per atom in nine of ten, but about one magnetic run in fifty ended in another state."}, "notes": ["A learned potential took the relaxation's first steps, and DFT finished it. No distortion of lower symmetry was looked for, except any that an order of spins or orbitals brings, so the crystal may be unstable against one.", "The values with spin–orbit coupling rest on a further run, with no atom moved and the spins started along c. All the others leave it out. In our tests on six compounds, our DFT code and VASP differed by 0.01 eV per atom on average in the coupling's effect on the formation energy.", "The hull is built from a list of measured and predicted phases of these elements, in the same method. Most of those were relaxed by a learned potential and then loosely by DFT, which in a few left the potential's cell as it was.", "The states at the Fermi level are averaged over about 0.1 eV.", "A label such as F1 counts that element's sites, in the structure's order.", "The formation energy is relative to bcc K, solid Hg and F₂ molecules.", "Our list of phases has no other structure of this formula, so none was compared.", "Without a U, r²SCAN can turn an insulating oxide or halide with moments into a metal.", "r²SCAN can give a metal moments that are too large, or that the real one lacks, and can choose the wrong order."], "caution": "Some of these results are doubtful; see the notes after them.", "values": {"formation_energy_eV_per_atom": -1.597, "energy_above_hull_meV_per_atom": 74, "cohesive_energy_eV_per_atom": 2.39, "band_gap_eV": 0.0, "states_at_fermi_level_per_eV_per_atom": 0.27, "unenhanced_sommerfeld_coefficient_mJ_per_K2_per_mol_of_atoms": 0.63, "density_g_per_cm3": 5.68, "volume_Å3_per_atom": 16.75, "magnetic_order": "ferromagnetic", "kind_of_order_is_decided_in_this_method": false, "net_moment_μB_per_formula_unit": 1.21, "formation_energy_with_spin_orbit_eV_per_atom": -1.608, "band_gap_with_spin_orbit_eV": 0.0, "states_at_fermi_level_with_spin_orbit_per_eV_per_atom": 0.28, "dimensions_of_bonding": 3, "is_polar": false, "nearest_neighbours_Å": {"Hg–F": 2.13, "K–F": 2.98}, "neighbours": {"K": "8 F at 2.98 Å", "Hg": "7 F at 2.13 to 2.36 Å [HgF₇ pentagonal bipyramid]", "F1": "2 Hg at 2.17 Å (180° apart)", "F2": "2 Hg at 2.13 Å (178° apart)", "F3": "2 Hg at 2.18 and 2.36 Å (109° apart) and 2 K at 2.98 Å"}, "shortest_distances_of_other_pairs_Å": {"Hg–Hg": 3.69}, "lowest_mixture_of_other_formulas": [{"formula": "KHgF4", "space_group": "I4/mcm", "share_of_atoms": 0.6, "formation_energy_eV_per_atom": -1.938, "structure_is_by_analogy": true}, {"formula": "HgF4", "space_group": "P2_1/c", "share_of_atoms": 0.25, "formation_energy_eV_per_atom": -1.067, "structure_is_from": "our own calculations"}, {"formula": "HgF2", "space_group": "Fm-3m", "share_of_atoms": 0.15, "formation_energy_eV_per_atom": -1.614, "structure_is_from": "the Materials Project"}], "energy_above_that_mixture_meV_per_atom": 74}, "structure": {"cell": {"a": 6.726, "b": 11.711, "c": 4.254}, "sites": [["K", "2a", 0, 0, 0], ["Hg", "4j", 0, 0.3146, 0.5], ["F", "2c", 0.5, 0, 0.5], ["F", "4i", 0, 0.3114, 0], ["F", "8q", 0.1848, 0.1437, 0.5]], "relaxed_in": "r²SCAN", "before_relaxation": {"source": "a calculated one from the Alexandria database", "space_group": "Cmmm", "cell": {"a": 6.856, "b": 11.893, "c": 4.33}, "sites": [["K", "2a", 0, 0, 0], ["Hg", "4j", 0, 0.3143, 0.5], ["F", "2c", 0.5, 0, 0.5], ["F", "4i", 0, 0.3107, 0], ["F", "8q", 0.1821, 0.1431, 0.5]]}}, "notes_on_the_results": {"notes": ["Through its 7 F, Hg shares edges with 2 Hg, and corners with 3 Hg. That count leaves out K.", "The relaxed crystal is itself among the listed phases, one from Alexandria.", "The magnetic order is undecided, since the lowest states are too close to rank with confidence.", "Its electrons could fill whole bands, but these overlap the next by at least 1.20 eV."]}, "run_times": {"relaxation_and_ground_state": ["The learned potential PET-MAD, first guess at the structure, which DFT may not use (10 atoms): 14 s on 4 vCPUs (Intel Xeon).", "Our DFT code, r²SCAN single point, 12 runs: from 6 s (10 atoms, 120 k-points, light settings) to 30 s (20 atoms, 60 k-points, spin-polarised, light settings) on 4 vCPUs (Intel Xeon), summing to 3.6 min.", "Our DFT code, r²SCAN single point, 7 runs (spin-polarised, light settings): from 10 s (20 atoms, 64 k-points) to 28 s (40 atoms, 32 k-points) on 16 vCPUs (Intel Xeon), summing to 2.0 min.", "Our DFT code, r²SCAN relaxation, 5 runs (spin-polarised): from 23 s (10 atoms, 240 k-points, 7 steps) to 46 s (10 atoms, 600 k-points, 6 steps) on 16 vCPUs (Intel Xeon), summing to 3.0 min.", "Our DFT code, r²SCAN single point with band energies (10 atoms, 600 k-points, bands at 233 k-points, spin-polarised): 19 s on 16 vCPUs (Intel Xeon).", "Our DFT code, r²SCAN single point with density of states (10 atoms, 175 k-points, 1,400-point k-mesh for the density of states, spin-polarised): 12 s on 16 vCPUs (Intel Xeon).", "Our DFT code, r²SCAN+SOC single point with density of states (10 atoms, 175 k-points, 1,400-point k-mesh for the density of states): 58 s on 16 vCPUs (Intel Xeon).", "Together these used 2.0 vCPU-hours."]}}